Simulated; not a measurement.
{"formula": "Ca2FeWO6", "space_group": "P1", "property": "band gap", "method": {"name": "HSE06, without phonons or spin–orbit coupling, but for the values that name the coupling", "program": "dft", "known_error": "In our tests on 44 magnetic insulators of 3d metals, HSE06 missed the measured gap, mostly an edge of absorption, by 0.7 eV on average, and was usually too wide."}, "notes": ["Whether the gap is direct is judged in the zone of the magnetic cell, which is twice as large as the crystal's primitive cell and folds its bands.", "That is with the moments along c, and is only an estimate, since a magnet's band edges may be other states in the two methods.", "The remaining notes are on the crystal's structure and ground state.", "r²SCAN+U can choose the wrong magnetic order, or give one to a crystal that really has none."], "caution": "The crystal's structure or ground state is in some doubt; see the notes after the results.", "structure": {"cell": {"a": 5.545, "b": 5.54, "c": 5.486, "alpha": 119.4, "beta": 90.95, "gamma": 119.57}, "sites": [["Ca", "1a", 0, 0, 0], ["Ca", "1a", 0.4967, 0.996, 0.4947], ["Fe", "1a", 0.2614, 0.5264, 0.7893], ["W", "1a", 0.7668, 0.5347, 0.3007], ["O", "1a", 0.0125, 0.4599, 0.082], ["O", "1a", 0.0935, 0.0095, 0.5587], ["O", "1a", 0.4507, 0.0692, 0.0771], ["O", "1a", 0.5509, 0.6442, 0.5622], ["O", "1a", 0.6124, 0.6284, 0.073], ["O", "1a", 0.9187, 0.4689, 0.5714]], "relaxed_in": "r²SCAN+U (U = 2.5 eV on Fe and 3 eV on W)", "starting_structure": "a calculated one from the Materials Project"}, "values": {"band_gap_eV": 2.16, "gap_type": "direct", "least_direct_gap_eV": 2.16, "band_gap_with_spin_orbit_eV": 2.07, "sizes_of_the_largest_moments_within_atomic_spheres_μB": {"Fe": 3.43}}, "ground_state": {"method": "r²SCAN+U", "program": "dft", "energy_above_hull_meV_per_atom": 26, "band_gap_eV": 1.75, "band_gap_with_spin_orbit_eV": 1.67, "magnetic_order": "antiferromagnetic"}, "notes_on_the_results": {"notes": ["The gap with spin–orbit coupling is HSE06's, less the 0.09 eV that the coupling takes from the gap in r²SCAN+U on this structure.", "The remaining notes are on the crystal's structure and ground state.", "The crystal lies 26 meV per atom above another structure of this formula, one from the Materials Project in space group P2_1/c.", "The lowest calculated mixture of competing phases rests on the fitted energy of Fe, with which that metal's compounds are usually off by 0.1 eV for each of its atoms, and seldom by over 0.3. Alloys and other metal-rich compounds of Fe are left out in r²SCAN+U, and one of them might lower the mixture."]}, "run_times": {"this_property": ["HSE06 single point with band energies, 2 runs (20 atoms, 32 k-points, bands at 3 k-points, spin-polarised): 89 s to 2.4 min each on 16 vCPUs.", "PBEsol+U single point, 2 runs (20 atoms, 12 k-points, spin-polarised): 18 to 32 s each on 4 vCPUs (Intel Xeon).", "PBEsol+U search for the lowest filling of the orbitals (20 atoms, 12 k-points, spin-polarised, light settings): 1.7 min on 4 vCPUs (Intel Xeon).", "Together these used 72 vCPU-minutes."]}}